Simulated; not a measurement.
{"formula": "Zn3InAlO6", "space_group": "R3m", "property": "electronic permittivity and Born charges", "method": {"name": "HSE06 perturbation theory, with the ions held, on the structure from r²SCAN", "program": "dft", "known_error": "In our tests of HSE06 on 19 crystals without moments, the electronic permittivity was typically 2% from the measured one, and at worst 35% too low."}, "notes": ["Those differ slightly, which adds to the error of any difference between the runs, and can by itself fail a check.", "The indices and the reflectance, at normal incidence, hold well below the gap and above the vibrations, and the polarisability is by Clausius and Mossotti's relation. A single permittivity is a mean over directions, and the single index and the reflectance follow from the mean electronic permittivity. The principal indices are listed lowest first, and the birefringence is their spread.", "Tensors have x along a and y in the plane of a and b, and a Born tensor is that of the atom at its site's listed position, with a row for each direction of the field. An element's sites are numbered in the structure's order.", "The structure's stability wasn't tested in HSE06.", "The remaining notes are on the crystal's structure and ground state.", "The gap of an oxide of Zn, Cd, In or tetravalent Sn in r²SCAN is often half the real one."], "caution": "Some of these results are doubtful; see the notes after them.", "values": {"electronic_permittivity": 3.58, "refractive_index": 1.89, "principal_refractive_indices": [1.879, 1.9, 1.9], "birefringence": 0.021, "reflectance_below_the_gap": 0.095, "electronic_polarisability_Å3_per_formula_unit": 13.9, "electronic_permittivity_tensor": [[3.61, 0, 0], [0, 3.61, 0], [0, 0, 3.53]], "born_charges_e": [{"site": "Zn1", "mean": 2.15, "tensor": [[2.01, 0, 0], [0, 2.01, 0], [0, 0, 2.44]]}, {"site": "Zn2", "mean": 2.12, "tensor": [[2.01, 0, 0], [0, 2.01, 0], [0, 0, 2.36]]}, {"site": "Zn3", "mean": 2.08, "tensor": [[2.08, 0, 0], [0, 2.08, 0], [0, 0, 2.09]]}, {"site": "In", "mean": 3.11, "tensor": [[3.48, 0, 0], [0, 3.48, 0], [0, 0, 2.36]]}, {"site": "Al", "mean": 2.96, "tensor": [[2.7, 0, 0], [0, 2.7, 0], [0, 0, 3.49]]}, {"site": "O1", "mean": -2.09, "tensor": [[-2.1, 0, 0], [0, -2.1, 0], [0, 0, -2.06]]}, {"site": "O2", "mean": -2.05, "tensor": [[-2.07, 0, 0], [0, -2.07, 0], [0, 0, -2.0]]}, {"site": "O3", "mean": -2.07, "tensor": [[-2.0, 0, 0], [0, -2.0, 0], [0, 0, -2.2]]}, {"site": "O4", "mean": -2.07, "tensor": [[-2.0, 0, 0], [0, -2.0, 0], [0, 0, -2.21]]}, {"site": "O5", "mean": -2.08, "tensor": [[-2.06, 0, 0], [0, -2.06, 0], [0, 0, -2.12]]}, {"site": "O6", "mean": -2.08, "tensor": [[-2.05, 0, 0], [0, -2.05, 0], [0, 0, -2.14]]}]}, "structure": {"cell": {"a": 3.249, "c": 41.285}, "sites": [["Zn", "3a", 0, 0, 0], ["Zn", "3a", 0, 0, 0.1222], ["Zn", "3a", 0, 0, 0.5184], ["In", "3a", 0, 0, 0.2592], ["Al", "3a", 0, 0, 0.3944], ["O", "3a", 0, 0, 0.0612], ["O", "3a", 0, 0, 0.1699], ["O", "3a", 0, 0, 0.349], ["O", "3a", 0, 0, 0.44], ["O", "3a", 0, 0, 0.5659], ["O", "3a", 0, 0, 0.9527]], "relaxed_in": "r²SCAN", "starting_structure": "a calculated one, made by putting other elements into a structure from the Materials Project or the Crystallography Open Database and relaxing it with the learned potential PET-OMat"}, "ground_state": {"method": "r²SCAN", "program": "dft", "energy_above_hull_meV_per_atom": 33, "magnetic_order": "none"}, "notes_on_the_results": {"notes": ["The field's k-mesh was a little too coarse. So HSE06's response is corrected by two thirds of the change that r²SCAN shows from that mesh to a converged one, since HSE06's electronic permittivity changed by about that share in our tests. Uncorrected, the mean electronic permittivity is 3.56."]}, "run_times": {"this_property": ["HSE06 single point (11 atoms, 49 k-points): 14 s on 16 vCPUs (AMD EPYC).", "HSE06 DFPT permittivity and Born charges with their ground state (11 atoms, 49 k-points): 7.2 min on 16 vCPUs (AMD EPYC).", "r²SCAN DFPT permittivity and Born charges with their ground state (11 atoms, 49 k-points): 76 s on 4 vCPUs (AMD EPYC).", "r²SCAN DFPT permittivity and Born charges with their ground state (11 atoms, 169 k-points, further k-points of its own for the field's response): 70 s on 4 vCPUs (Intel Xeon 6975P-C).", "Together these used 2.1 vCPU-hours."]}}